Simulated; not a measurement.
{"title": "Diffusion of Fe through Ni₂Al₃, by Al vacancies", "series": ["Fe in intermetallic compounds, on a host atom's site", "Guests in Ni₂Al₃, on the Al site"], "method": "Plane-wave PAW DFT in our DFT code, in a neutral periodic cell of the ideal crystal, of fixed size, at 0 K, with no zero-point energy or spin–orbit coupling. The learned potential PET-MAD-S 1.6 proposed starting structures, and gives none of the values. r²SCAN relaxed them with quicker settings: a 2×2×2 k-mesh, a smearing of 0.2 eV, coarser grids, larger cores for a host's late metals, and plane waves that fade out around 390 eV. r²SCAN's energies are single points at those structures, on a 6×6×6 mesh (interpolated from a coarser one) with that cutoff at 510 eV and a search for lower electronic and magnetic states, and are extrapolated from a smearing of 0.1 eV to none. PBEsol, RPBE and optB86b-vdW gave single points on the coarse mesh, with spin only where r²SCAN has moments and with those structures stretched to each one's own lattice, and take r²SCAN's correction for the mesh.", "search": "The potential found 49 forms and tried 199 paths between them. r²SCAN then made 34 relaxations, screened the saddles that could matter by single points, and made 15 climbing-image elastic bands, from bent starts. No saddle's vibrations were calculated. The search allows one vacancy, within 5.2 Å of the guest, and at most one host atom on a wrong site, so it leaves out clusters of vacancies. This is diffusion through the perfect lattice, while in a real film grain boundaries are often much faster.", "definitions": "The migration barrier is the highest saddle of the lowest path found on which the guest can travel without end, over the defect's lowest form. The pair has to travel as a whole, so the vacancy must also get round the guest, or leave it and come back. A binding energy is positive where the two attract. The activation energies are the highest saddle over the lone guest on its site, with and without the cost of making the vacancy, and hold at low temperature while few guests are paired. But where a vacancy costs less than the binding energy, most guests on these sites are paired in equilibrium, so the one with equilibrium vacancies counts from the pair, and equals the migration barrier. Clusters aren't allowed for. A guest that prefers another sort of site has to pay that difference too. A removed host atom goes to a reservoir at either of two limits. Each is where the host meets that pure element (face-centred cubic Ni; face-centred cubic Al) or, if that comes first, where the other element's vacancies cost nothing. Each method has its own limits, which are named as in r²SCAN. These are outer bounds, which ignore antisites, the host's other compounds and any that the guest would form. A relaxation volume is by how much the defect would swell the crystal at a fixed shape (which the bulk modulus also assumes), and directions are on the conventional cell's three axes.", "known_errors": "Against measurements, the main method's activation energies with equilibrium vacancies, taken at a pure element's chemical potential or midway between the two and not at these records' narrower limits, were 51% off on average (2.25 eV, and at worst 101% too high, for Mo in MoSi₂) for 10 cases in TiC, ZrC, NbC, NiAl, MoSi₂, TiSi₂, CoSi₂ and TiN, and 9 were too high. That misses our mark for the values. The other functionals erred alike. The cell's size and the search's limits explain a part. The rest, which wasn't tested, is probably that real samples are off stoichiometry, and diffuse by clusters of defects or along boundaries. So diffusion in a real film may be many decades faster. The barrier wasn't checked apart from the other terms. In tests, a final mesh 1.6 times as dense moved 9 barriers by 0.01 eV on average (0.4% of their size, and 0.03 eV at most), and 21 vacancies' formation energies by 0.03 eV on average (1.4% of their size, and 0.13 eV at most). Cells of twice the size moved 14 barriers by 0.09 eV on average (3.0% of their size, and 0.39 eV at most), and 12 vacancies' formation energies by 0.07 eV on average (2.3% of their size, and 0.29 eV at most). VASP in our DFT code's place moved 7 barriers by 0.01 eV on average (0.3% of their size, and 0.02 eV at most), and 4 vacancies' formation energies by 0.01 eV on average (0.3% of their size, and 0.02 eV at most). The search can miss a lower path or form. Of 53 routes that a test searched again, twice as hard and with other potentials, 4 ended with a saddle or a resting form over 0.1 eV lower, and 2 with one that much higher, by up to 23% of the barrier. Binding energies are less sure in proportion. The denser mesh moved 7 of them by 0.03 eV on average (9% of their size, and 0.06 eV at most), and the larger cells moved 10 by 0.04 eV (10%, and 0.14 eV at most).", "host": {"name": "Ni₂Al₃", "structure": "Ni₂Al₃ type", "space_group": "P-3m1 (164)", "r²SCAN lattice constants, Å": [4.005, 4.005, 4.869], "r²SCAN bulk modulus, GPa": 145, "supercell": "90 sites, at least 11.96 Å from their images", "formation energy, eV per atom": {"r²SCAN": -0.64, "PBEsol": -0.62, "RPBE": -0.6, "optB86b-vdW": -0.62}, "r²SCAN mean Bader charges, e": {"Ni": -2.75, "Al": 1.83}, "r²SCAN chemical potentials, in eV from the pure elements'": {"Ni-rich": {"Ni": 0.0, "Al": -1.06}, "Al-rich": {"Ni": -1.6, "Al": 0.0}}}, "values": {"migration barrier, eV": {"r²SCAN": 0.98, "PBEsol": 0.95, "RPBE": 0.83, "optB86b-vdW": 0.89}, "vacancy's formation energy, eV": {"against pure Al": {"r²SCAN": 3.22, "PBEsol": 3.15, "RPBE": 2.77, "optB86b-vdW": 2.96}, "Ni-rich": {"r²SCAN": 2.15, "PBEsol": 2.12, "RPBE": 1.78, "optB86b-vdW": 1.93}, "Al-rich": {"r²SCAN": 3.22, "PBEsol": 3.15, "RPBE": 2.77, "optB86b-vdW": 2.96}}, "activation energy with equilibrium vacancies, eV": {"Ni-rich": {"r²SCAN": 3.13, "PBEsol": 2.98, "RPBE": 2.58, "optB86b-vdW": 2.76}, "Al-rich": {"r²SCAN": 4.2, "PBEsol": 4.01, "RPBE": 3.58, "optB86b-vdW": 3.79}}, "binding energy of the lowest pair, eV": {"r²SCAN": 0.0, "PBEsol": 0.1, "RPBE": 0.02, "optB86b-vdW": 0.05}, "activation energy at a fixed concentration of vacancies, eV": {"r²SCAN": 0.98, "PBEsol": 0.86, "RPBE": 0.8, "optB86b-vdW": 0.83}, "the path's highest hop that moves the guest": {"in which": "the guest moves 2.5 Å", "its top over the lowest pair, eV": {"r²SCAN": 0.98, "PBEsol": 1.07, "RPBE": 0.92, "optB86b-vdW": 1.0}}, "directions": "That barrier is for travel within the (0 0 1) plane or any equivalent. A vacancy that goes further than 5.2 Å from the guest wasn't tried, and might open more directions at that barrier.", "migration barrier in all three dimensions (an upper bound), eV": {"r²SCAN": 1.04, "PBEsol": 1.07, "RPBE": 0.92, "optB86b-vdW": 1.0}, "agreement": "r²SCAN, PBEsol, RPBE and optB86b-vdW put the migration barrier from 0.83 to 0.98 eV, a spread of 15% of r²SCAN's value."}, "rates": {"about": "Each is log₁₀ of a rate in s⁻¹, as ν exp(−E/kT) with that functional's energy. ν is 3.5 THz, the frequency in a sine-shaped well of the limiting hop's r²SCAN height, length and mass. That leaves out the entropy and the number of equivalent hops, which can add two or more decades, and an error of 0.1 eV is 0.75 decades at 400 °C.", "one pair's passages over the highest saddle": {"100 °C": {"r²SCAN": -0.7, "PBEsol": -0.3, "RPBE": 1.4, "optB86b-vdW": 0.6}, "400 °C": {"r²SCAN": 5.2, "PBEsol": 5.4, "RPBE": 6.4, "optB86b-vdW": 5.9}, "800 °C": {"r²SCAN": 7.9, "PBEsol": 8.1, "RPBE": 8.7, "optB86b-vdW": 8.4}}}, "the lowest form, in r²SCAN": {"form": "The guest is on a site of Al, 0.03 Å from its centre. Empty site: Al (4.0 Å from the guest).", "guest's nearest atoms' distances, Å": {"Ni": [2.41, 2.41, 2.42, 2.42, 2.44, 2.44], "Al": [2.85, 2.85, 2.85, 2.85, 2.88, 2.88]}, "guest's Bader charge, e": 0.41, "guest's Bader volume, Å³": 12.3, "guest's moment, μB": 3.16, "relaxation volume, Å³": -5.1, "atoms around the guest (x y z from it, Å)": "Ni -1.99 1.14 -0.72; Ni -1.99 -1.14 0.72; Ni 0.04 -2.31 -0.72; Ni 0.04 2.31 0.72; Ni 2.03 1.15 -0.71; Ni 2.03 -1.15 0.71; Al 0.01 -2.28 1.70; Al 0.01 2.28 -1.70; Al -1.99 1.13 1.69; Al -1.99 -1.13 -1.69; Al 2.01 1.14 1.71; Al 2.01 -1.14 -1.71"}, "the highest saddle, in r²SCAN": {"on a hop in which": "the guest moves 2.5 Å", "guest's nearest atoms' distances, Å": {"Ni": [2.29, 2.29]}, "guest's Bader charge, e": 0.53, "guest's Bader volume, Å³": 15.7, "guest's moment, μB": 3.38, "relaxation volume, Å³": -2.9, "atoms around the guest (x y z from it, Å)": "Ni 1.05 -0.68 1.92; Ni -1.12 0.57 -1.92; Al 2.87 0.45 0.70; Al -1.05 2.71 -0.70; Al 0.96 1.65 2.38; Al 0.95 1.66 -2.38; Al 0.98 -2.81 0.69; Al -2.93 -0.55 -0.69; Al -1.02 -1.77 -2.37; Al -1.02 -1.77 2.37; Ni 0.95 -0.63 -3.12; Ni -1.02 0.51 3.11; Ni 2.97 0.54 -1.72; Ni -1.02 2.84 1.72"}, "path": {"about": "Energies here are r²SCAN's with the quicker settings, over form A, which is the lowest with the final ones. These hops can be repeated without end, and each round advances the guest by 2.0 Å along [0 1 0] on average.", "forms": {"A": {"energy, eV": 0.0, "form": "The guest is on a site of Al, 0.03 Å from its centre. Empty site: Al (4.0 Å from the guest)."}, "B": {"energy, eV": 0.02, "form": "The guest is on a site of Al, 0.03 Å from its centre. Empty site: Al (4.0 Å from the guest)."}, "C": {"energy, eV": 0.05, "form": "The guest is on a site of Al, 0.02 Å from its centre. Empty site: Al (4.8 Å from the guest)."}, "D": {"energy, eV": 0.03, "form": "The guest is on a site of Al, 0.12 Å from its centre. Empty site: Al (2.6 Å from the guest)."}}, "hops": [{"from": "B", "to": "C", "in which": "an atom of Al moves 2.37 Å", "top, eV": 0.68}, {"from": "C", "to": "B", "in which": "an atom of Al moves 2.37 Å", "top, eV": 0.68}, {"from": "B", "to": "D", "in which": "an atom of Al moves 2.45 Å", "top, eV": 0.74}, {"from": "D", "to": "D", "in which": "the guest moves 2.5 Å", "top, eV": 0.92}, {"from": "D", "to": "B", "in which": "an atom of Al moves 2.45 Å", "top, eV": 0.74}]}, "run_times": ["r²SCAN relaxation of the perfect supercell, in our DFT code (90 atoms): 26 s on 16 vCPUs (AMD EPYC).", "r²SCAN single points at the full cutoff, on the fine mesh with a search for lower electronic states, and on the coarse mesh, in our DFT code, 11 runs (89 to 90 atoms): 22 to 57 s each on one H100.", "single points in PBEsol, RPBE, optB86b-vdW, in our DFT code, 4 runs (89 to 90 atoms): 9 to 123 s each on one H100.", "relaxations of a reference crystal or molecule in each functional, in our DFT code, 8 runs (1 to 5 atoms): 6 to 34 s each on 8 vCPUs (AMD EPYC, Intel Xeon).", "a search for forms and paths with the learned potential PET-MAD-S 1.6, which only proposes structures (89 atoms): 1,806 s on 8 vCPUs (AMD EPYC).", "a stretch of the search for the lowest path, which is many r²SCAN relaxations and elastic bands, in our DFT code (89 atoms): 424 s on one H100.", "a search for single sites' forms with the learned potential PET-MAD-S 1.6, which only proposes structures, 2 runs (89 to 90 atoms): 85 to 449 s each on 4 vCPUs (AMD EPYC, Intel Xeon).", "r²SCAN relaxations of one site, in our DFT code, 2 runs (89 to 90 atoms): 180 to 208 s each on 8 vCPUs (AMD EPYC, AMD EPYC 9755)."]}